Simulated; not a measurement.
{"material": "amorphous Al₀.₈Si₀.₂O₀.₉₇N₀.₄₂ on GaN", "family": "amorphous insulators on GaN and silicon carbide", "design": {"channel": "GaN", "host": "Al", "guest": "Si", "share": 0.2, "nitrogen": 0.3}, "what": "one cell of amorphous Al₀.₈Si₀.₂O₀.₉₇N₀.₄₂", "formula": "Al42N22O52Si11", "method": "Quenched from the melt with the learned potential PET-MAD, which also gave the vibrations, and relaxed with its cell in r²SCAN (our DFT code). The gap with vibrations is from one snapshot, so its difference from the gap at rest is noisy. A gap is at Γ. It passes over one filled level for every 20 anions, and up to as many empty ones that are spread over fewer than ten atoms. Our DFT code is version 0.2.0, and VASP is version 6.6.1, in our patched build r10. PET-MAD gives forces in two ways, as the gradient of its energy and by a quicker direct prediction, which needn't agree with it. This cell was quenched with the gradient, and the glasses in the method's own check against measurements with the direct forces. The optical permittivity is from r²SCAN in VASP.", "check_against_measurements": {"summary": "Barriers for holes were compared with 18 photoemission values from three groups, mostly of simple oxides on GaN. A change of insulator within one group's values was 0.63 eV off, against 1.03 eV for predicting no change, but among the metal oxides alone it was hardly better than predicting no change. Barriers for electrons failed the same check (1.6 eV off, no better than no change), and oxynitrides, the interface's own dipole and the other properties are unchecked.", "properties": {"barrier for holes": {"bar": "missed, with an error in a change of 0.63 eV, where 0.5 was allowed and predicting no change gives 1.03", "least_change_taken_as_resolved": "0.65 eV"}}, "failed": {"barrier for electrons": "an error in a change of 1.63 eV, against a bar of 0.50 and 1.60 for predicting no change"}}, "known_limit": "Against 12 measured cases on GaN and SiC, ten of this method's conduction edges were within about 0.8 eV, as often high as low. MgO's was about 3 eV too low, and that of an oxide of Al and Ti 1.5 eV too high. So a change in the barrier for electrons between insulators was no better than predicting none.", "caveats": ["By our own rule, a cell is partly crystallised if its cations' strongest Bragg peak is over half a perfect crystal's. Glassy ones have 0.15 to 0.4 of it, and some lie between.", "The hybrid's gaps of these glasses can miss those of real films by about 2 eV either way. Silica's is 9.9 eV against a measured 8.9 (Afanas'ev and Stesmans, 2000), and MgO's barriers on GaN are 2.3 eV for holes and 0.1 for electrons, against a measured 1.2 and 2.8 (Supardan and colleagues, 2019)."], "quench_ps": 13.8, "partly_crystallised": false, "density_g_cm3": 3.015, "optical_permittivity_zz": 3.127, "gap_ev": {"r2scan": 3.45, "hse06": 4.363, "dielectric_dependent_pbe0": 5.735, "dielectric_dependent_pbe0_with_vibrations": 5.558}, "cations": {"Al": {"anions_around": 4.31, "median_bond_angstrom": 1.832}, "Si": {"anions_around": 4.0, "median_bond_angstrom": 1.687}}, "largest_force_left_ev_angstrom": 0.036, "structure_from_learned_potential": {"lattice_angstrom": [[11.244, 0.0, 0.0], [0.0, 11.244, 0.0], [0.0, 0.0, 11.244]], "sites_fractional": [["O", 0.7737, 0.2958, 0.8891], ["O", 0.9433, 0.7542, 0.2434], ["Al", 0.2105, 0.6294, 0.0684], ["O", 0.8822, 0.5369, 0.9104], ["O", 0.0717, 0.7136, 0.0562], ["Al", 0.6603, 0.0808, 0.7191], ["O", 0.2806, 0.339, 0.9032], ["O", 0.1553, 0.7668, 0.3563], ["N", 0.0832, 0.3726, 0.2778], ["Al", 0.6527, 0.657, 0.4139], ["N", 0.8235, 0.7234, 0.0375], ["Al", 0.9717, 0.168, 0.0713], ["O", 0.5267, 0.386, 0.7936], ["Al", 0.7856, 0.5409, 0.2601], ["O", 0.5752, 0.0817, 0.1785], ["Al", 0.2316, 0.8486, 0.2509], ["O", 0.6833, 0.4465, 0.6557], ["Al", 0.0437, 0.4194, 0.4269], ["Al", 0.9118, 0.3732, 0.9015], ["O", 0.3143, 0.2832, 0.3982], ["Al", 0.6077, 0.5391, 0.7799], ["Al", 0.4635, 0.1994, 0.15], ["Al", 0.8423, 0.8897, 0.0562], ["Al", 0.8064, 0.482, 0.564], ["O", 0.8074, 0.1377, 0.0777], ["O", 0.7194, 0.6558, 0.8177], ["Al", 0.4733, 0.9665, 0.2486], ["Al", 0.7964, 0.1499, 0.4985], ["N", 0.746, 0.1799, 0.3463], ["Al", 0.6484, 0.8189, 0.2124], ["Al", 0.4463, 0.6625, 0.2147], ["O", 0.1456, 0.4912, 0.0813], ["O", 0.5805, 0.3653, 0.4566], ["O", 0.7597, 0.5356, 0.4195], ["O", 0.3979, 0.1553, 0.9948], ["N", 0.4916, 0.8062, 0.141], ["O", 0.094, 0.9319, 0.858], ["O", 0.6887, 0.4245, 0.2137], ["Al", 0.3736, 0.5879, 0.6183], ["Al", 0.2414, 0.3499, 0.2708], ["N", 0.608, 0.1365, 0.8623], ["Si", 0.2463, 0.6818, 0.8081], ["Si", 0.2751, 0.2412, 0.0043], ["N", 0.3069, 0.6964, 0.9516], ["Al", 0.0093, 0.2974, 0.6387], ["Al", 0.6479, 0.3031, 0.3253], ["N", 0.006, 0.3871, 0.7714], ["O", 0.6637, 0.1908, 0.6036], ["O", 0.9385, 0.1687, 0.5747], ["N", 0.499, 0.6346, 0.7081], ["N", 0.6504, 0.5141, 0.977], ["O", 0.3134, 0.6709, 0.4954], ["O", 0.7543, 0.9277, 0.1791], ["Al", 0.2373, 0.0447, 0.1278], ["Si", 0.9418, 0.6777, 0.1242], ["O", 0.2838, 0.675, 0.208], ["O", 0.9857, 0.9434, 0.0669], ["O", 0.0285, 0.9432, 0.5975], ["O", 0.9173, 0.3858, 0.5175], ["Si", 0.7592, 0.6129, 0.9531], ["N", 0.9167, 0.7756, 0.4844], ["Si", 0.9214, 0.9204, 0.4934], ["N", 0.6774, 0.7437, 0.5447], ["Al", 0.0745, 0.8349, 0.729], ["Al", 0.5778, 0.3315, 0.6128], ["Si", 0.0574, 0.0757, 0.3203], ["O", 0.1336, 0.369, 0.5523], ["Al", 0.6377, 0.9019, 0.5082], ["Si", 0.3829, 0.8215, 0.0188], ["N", 0.1623, 0.1403, 0.0127], ["Al", 0.5691, 0.774, 0.6731], ["O", 0.3705, 0.0449, 0.7691], ["O", 0.4529, 0.9057, 0.928], ["N", 0.254, 0.8873, 0.0829], ["O", 0.2635, 0.0356, 0.5838], ["N", 0.894, 0.8083, 0.7449], ["N", 0.3633, 0.2648, 0.6656], ["O", 0.5002, 0.6694, 0.368], ["Si", 0.2862, 0.1376, 0.6907], ["O", 0.3628, 0.8785, 0.3328], ["Al", 0.9219, 0.6449, 0.7942], ["Al", 0.095, 0.0841, 0.5755], ["Al", 0.6163, 0.2958, 0.9019], ["Al", 0.1161, 0.4991, 0.7581], ["O", 0.3945, 0.4517, 0.5384], ["N", 0.2768, 0.53, 0.7438], ["O", 0.487, 0.5284, 0.1551], ["Al", 0.1046, 0.8677, 0.0056], ["Al", 0.0883, 0.0948, 0.8646], ["O", 0.8155, 0.0608, 0.7542], ["Al", 0.4349, 0.3929, 0.386], ["O", 0.0779, 0.5733, 0.4135], ["O", 0.9743, 0.3353, 0.0501], ["Al", 0.471, 0.0546, 0.8952], ["O", 0.5952, 0.9013, 0.3474], ["O", 0.3135, 0.4864, 0.3225], ["O", 0.7021, 0.6785, 0.2618], ["Al", 0.4135, 0.7851, 0.4467], ["Al", 0.7899, 0.1242, 0.914], ["O", 0.7777, 0.947, 0.9277], ["Al", 0.0112, 0.7157, 0.3763], ["O", 0.8769, 0.5907, 0.6498], ["N", 0.1372, 0.1591, 0.7202], ["Si", 0.0312, 0.4307, 0.1496], ["O", 0.5016, 0.3017, 0.2671], ["O", 0.0012, 0.1548, 0.2201], ["Si", 0.792, 0.9157, 0.7847], ["O", 0.3668, 0.0789, 0.2083], ["Al", 0.2287, 0.6181, 0.3688], ["O", 0.1553, 0.9911, 0.2538], ["Si", 0.5909, 0.4501, 0.0986], ["O", 0.3061, 0.2923, 0.1382], ["Al", 0.3437, 0.9174, 0.66], ["N", 0.2459, 0.8015, 0.7145], ["N", 0.9222, 0.5352, 0.1737], ["Al", 0.7321, 0.0873, 0.2079], ["Al", 0.3625, 0.3865, 0.7828], ["O", 0.554, 0.3164, 0.0484], ["O", 0.7851, 0.9847, 0.5144], ["O", 0.9515, 0.1501, 0.9128], ["Al", 0.8275, 0.7328, 0.6058], ["O", 0.9568, 0.9874, 0.3733], ["N", 0.6538, 0.9128, 0.7147], ["N", 0.0866, 0.6578, 0.7986], ["N", 0.4733, 0.8711, 0.5699], ["O", 0.1171, 0.1401, 0.4316], ["Al", 0.2847, 0.3335, 0.5415]]}, "structure_after_r2scan": {"lattice_angstrom": [[11.172, 0.154, -0.296], [0.154, 11.354, -0.057], [-0.296, -0.057, 11.22]], "sites_fractional": [["O", 0.7718, 0.2981, 0.8828], ["O", 0.9504, 0.7592, 0.2429], ["Al", 0.2122, 0.6252, 0.0658], ["O", 0.8849, 0.5393, 0.9113], ["O", 0.0726, 0.7119, 0.0566], ["Al", 0.6518, 0.0872, 0.7127], ["O", 0.2848, 0.3395, 0.9073], ["O", 0.1614, 0.762, 0.3605], ["N", 0.0844, 0.3713, 0.2778], ["Al", 0.6565, 0.6602, 0.4118], ["N", 0.8254, 0.7288, 0.0356], ["Al", 0.9567, 0.1803, 0.0742], ["O", 0.5296, 0.3855, 0.7822], ["Al", 0.7892, 0.5472, 0.2586], ["O", 0.569, 0.0745, 0.1813], ["Al", 0.228, 0.8426, 0.2517], ["O", 0.6929, 0.4544, 0.6578], ["Al", 0.0468, 0.4194, 0.4272], ["Al", 0.9089, 0.3775, 0.8952], ["O", 0.3256, 0.2781, 0.3984], ["Al", 0.6139, 0.5409, 0.7846], ["Al", 0.4557, 0.1902, 0.1607], ["Al", 0.8403, 0.892, 0.0555], ["Al", 0.8127, 0.4853, 0.5648], ["O", 0.7975, 0.1408, 0.0769], ["O", 0.7277, 0.6625, 0.8123], ["Al", 0.4672, 0.9597, 0.2543], ["Al", 0.7891, 0.1513, 0.4973], ["N", 0.7489, 0.1838, 0.3414], ["Al", 0.6496, 0.8252, 0.2148], ["Al", 0.4492, 0.6642, 0.2135], ["O", 0.1454, 0.4907, 0.0844], ["O", 0.5968, 0.379, 0.4472], ["O", 0.7671, 0.5411, 0.4177], ["O", 0.405, 0.1563, 0.001], ["N", 0.4903, 0.8074, 0.1456], ["O", 0.0899, 0.9325, 0.8597], ["O", 0.6933, 0.432, 0.2059], ["Al", 0.3799, 0.5756, 0.6237], ["Al", 0.243, 0.3464, 0.2715], ["N", 0.6059, 0.1349, 0.8606], ["Si", 0.2443, 0.6797, 0.8079], ["Si", 0.2774, 0.2391, 0.0045], ["N", 0.3062, 0.6975, 0.9546], ["Al", 0.014, 0.2957, 0.6389], ["Al", 0.6577, 0.3134, 0.3158], ["N", 0.0064, 0.3878, 0.7711], ["O", 0.6557, 0.1988, 0.5994], ["O", 0.9332, 0.1716, 0.5743], ["N", 0.5015, 0.6366, 0.7118], ["N", 0.6501, 0.5288, 0.9679], ["O", 0.3216, 0.6541, 0.4966], ["O", 0.7527, 0.9297, 0.1762], ["Al", 0.2271, 0.043, 0.1329], ["Si", 0.9457, 0.6812, 0.1252], ["O", 0.285, 0.671, 0.2095], ["O", 0.9852, 0.938, 0.068], ["O", 0.0219, 0.9436, 0.5962], ["O", 0.9231, 0.3887, 0.5159], ["Si", 0.7629, 0.6201, 0.9507], ["N", 0.9133, 0.7777, 0.4775], ["Si", 0.915, 0.9216, 0.4868], ["N", 0.6774, 0.7433, 0.5468], ["Al", 0.0709, 0.8392, 0.7279], ["Al", 0.5825, 0.3514, 0.6057], ["Si", 0.0545, 0.0725, 0.3219], ["O", 0.1409, 0.363, 0.5515], ["Al", 0.6322, 0.9013, 0.5159], ["Si", 0.3808, 0.8229, 0.022], ["N", 0.1675, 0.1404, 0.0101], ["Al", 0.5718, 0.771, 0.6739], ["O", 0.3653, 0.0372, 0.7764], ["O", 0.4514, 0.9061, 0.9366], ["N", 0.2511, 0.8864, 0.086], ["O", 0.2518, 0.031, 0.5902], ["N", 0.8956, 0.812, 0.742], ["N", 0.3501, 0.2529, 0.6776], ["O", 0.5017, 0.6669, 0.3677], ["Si", 0.2758, 0.1309, 0.6997], ["O", 0.3624, 0.8711, 0.3345], ["Al", 0.9211, 0.6487, 0.7963], ["Al", 0.0844, 0.0824, 0.5769], ["Al", 0.6147, 0.294, 0.8947], ["Al", 0.1172, 0.4968, 0.7621], ["O", 0.4183, 0.4292, 0.554], ["N", 0.2789, 0.5266, 0.7431], ["O", 0.4882, 0.5351, 0.1436], ["Al", 0.1012, 0.8636, 0.0043], ["Al", 0.0825, 0.0937, 0.8689], ["O", 0.8106, 0.065, 0.7513], ["Al", 0.4433, 0.3869, 0.3854], ["O", 0.0822, 0.5717, 0.4135], ["O", 0.9692, 0.3401, 0.0491], ["Al", 0.4728, 0.0526, 0.9012], ["O", 0.5964, 0.9024, 0.3514], ["O", 0.3182, 0.4794, 0.3259], ["O", 0.7031, 0.6841, 0.2615], ["Al", 0.4092, 0.7746, 0.4504], ["Al", 0.785, 0.1237, 0.9108], ["O", 0.7779, 0.949, 0.9216], ["Al", 0.0161, 0.7162, 0.3793], ["O", 0.8853, 0.5952, 0.6476], ["N", 0.1263, 0.1556, 0.7249], ["Si", 0.0317, 0.4344, 0.1497], ["O", 0.507, 0.3011, 0.2628], ["O", 0.0046, 0.1536, 0.2169], ["Si", 0.7923, 0.921, 0.778], ["O", 0.3601, 0.0763, 0.2162], ["Al", 0.2321, 0.6111, 0.3666], ["O", 0.1524, 0.9861, 0.2588], ["Si", 0.5932, 0.4593, 0.0854], ["O", 0.3066, 0.2891, 0.1413], ["Al", 0.3369, 0.9107, 0.6619], ["N", 0.2384, 0.7983, 0.7147], ["N", 0.9243, 0.5415, 0.1742], ["Al", 0.7274, 0.0878, 0.2067], ["Al", 0.3622, 0.3789, 0.7844], ["O", 0.558, 0.3296, 0.0347], ["O", 0.7804, 0.9867, 0.5107], ["O", 0.9459, 0.1467, 0.9193], ["Al", 0.8329, 0.735, 0.6005], ["O", 0.9517, 0.9892, 0.3701], ["N", 0.6523, 0.9188, 0.7031], ["N", 0.0879, 0.6528, 0.8054], ["N", 0.465, 0.8655, 0.5723], ["O", 0.1119, 0.1387, 0.4357], ["Al", 0.2922, 0.3191, 0.5427]]}, "run_times": ["r²SCAN and HSE06 on the channel's crystal in our DFT code (4 atoms): 11 s on 16 vCPUs (Intel Xeon).", "melt and quench of the insulator on the channel with PET-MAD, 10 runs (312 atoms): 1,148 to 1,841 s each on 16 vCPUs (AMD EPYC).", "r²SCAN relaxation of the stack in our DFT code, 10 runs (402 atoms): 343 to 545 s each on 16 vCPUs (AMD EPYC, Intel Xeon).", "melt, quench and vibrations of the glass with PET-MAD, on its energy's gradient, 6 runs (127 atoms): 3,241 to 4,919 s each on 4 vCPUs (AMD EPYC, Intel Xeon).", "r²SCAN relaxation of the glass in our DFT code, 6 runs (127 atoms): 77 to 167 s each on 16 vCPUs (AMD EPYC).", "levels of the glass in our DFT code, once with HSE06 and twice with dielectric-dependent PBE0, 6 runs (127 atoms): 122 to 222 s each on 16 vCPUs (AMD EPYC, Intel Xeon)."]}